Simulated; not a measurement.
{"formula": "Cs2LiGeCl5", "space_group": "Cmc2_1", "property": "effective masses", "method": {"name": "r²SCAN+rVV10 without spin–orbit coupling or phonons, as the bare bands' conductivity masses, averaged over each edge's carriers at 300 K", "program": "The DFT code and BoltzTraP2 26.3.1", "known_error": "We have no test on bands as narrow as its holes', whose masses depend strongly on the functional, and whose real carriers often hop as small polarons, while in our tests the electrons' masses of 12 semiconductors were 8% off HSE06's."}, "notes": ["A carrier's mass is the harmonic mean over directions.", "The distance to the next band is the least at one k-point, among the states within 0.1 eV of the edge.", "Values are capped at 50 mₑ. A heavier mass is only rough, and the interpolation's noise can make it far too light.", "Coordinates of k are in the reciprocal axes of the conventional cell.", "The remaining notes are on the crystal's structure and ground state.", "The gap of a halide in r²SCAN+rVV10 is typically 25 to 35% too narrow, by our tests."], "structure": {"cell": {"a": 4.143, "b": 19.417, "c": 13.486}, "sites": [["Cs", "4a", 0, 0.1009, 0], ["Cs", "4a", 0, 0.1302, 0.3912], ["Li", "4a", 0, 0.4344, 0.2252], ["Ge", "4a", 0, 0.213, 0.6725], ["Cl", "4a", 0, 0.06, 0.6374], ["Cl", "4a", 0, 0.2754, 0.0446], ["Cl", "4a", 0, 0.3109, 0.3045], ["Cl", "4a", 0, 0.3355, 0.6926], ["Cl", "4a", 0, 0.4975, 0.3679]], "relaxed_in": "r²SCAN+rVV10", "starting_structure": "a calculated one from the Alexandria database"}, "values": {"electron_mass_mₑ": 1.0, "electron_masses_by_direction_mₑ": {"along a": 0.36, "along c": 5.2, "along b": "over 50"}, "electron_density_of_states_mass_mₑ": 2.6, "effective_density_of_conduction_states_at_300_K_per_cm3": 1.1e+20, "conduction_bottom_at": "zone-boundary point k = (0, 1, 0)", "distance_to_the_next_conduction_band_eV": 0.0, "hole_mass_mₑ": 3.4, "hole_masses_by_direction_mₑ": {"along a": 1.9, "along c": 3.2, "along b": 29}, "hole_density_of_states_mass_mₑ": 6.1, "effective_density_of_valence_states_at_300_K_per_cm3": 3.8e+20, "valence_top_at": "near k = (0.33, 0.86, 0)", "distance_to_the_next_valence_band_eV": 0.0}, "ground_state": {"method": "r²SCAN+rVV10", "program": "dft", "energy_above_hull_meV_per_atom": 61, "magnetic_order": "none"}, "notes_on_the_results": {"notes": ["Electrons, whose edge lies at the zone-boundary point k = (0, 1, 0): 0.36 mₑ along a, 5.20 along c and 58 along b, with a harmonic mean of 1.00. Their density-of-states mass, with all bands and valleys, is 2.60 mₑ. At the edge's own wavevector, the next band lies 0.10 eV higher. Among the states within 0.1 eV of the edge, that vertical distance falls to zero."]}, "run_times": {"this_property": ["r²SCAN+rVV10 single point with band energies, 5 runs (18 atoms, 20 k-points): from 21 s (bands at 28 k-points) to 2.6 min (bands at 320 k-points) on 16 vCPUs (Intel Xeon), summing to 6.0 min.", "r²SCAN+rVV10 single point with band energies (18 atoms, 20 k-points, bands at 1 k-point): 16 s on 4 vCPUs (Intel Xeon).", "BoltzTraP2, band interpolation and Boltzmann transport (18 atoms, 4 bands, 428 irreducible k-points): 2 s on 4 vCPUs (AMD EPYC).", "Together these used 98 vCPU-minutes."]}}